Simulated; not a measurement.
{"formula": "La", "space_group": "P6_3/mmc", "property": "surface energy and work function", "of": {"face": "(1 0 -1 2)", "termination": "La, with 2 La at 0.48 Å beneath it as cut"}, "method": {"name": "r²SCAN on a slab", "program": "dft", "known_error": "In our r²SCAN tests, work functions were 0.2 eV too low on average and up to 0.7 (37 faces of 16 crystals), and five elements' mean surface energies within 21% of measurement; compounds' are untested."}, "notes": ["The surface stress is rough: in our test on one face of a metal, it went from 0.8 to 1.9 N/m with the mesh and the thickness.", "The cut breaks 27.0 La–La (3.72 to 3.78 Å) bonds per nm², for the two new faces together.", "The slab is bare and stoichiometric. A learned potential (PET-OMat) chose its cut and starting positions, from which r²SCAN relaxed it. A reconstruction may have been missed, and no other thickness was tried."], "structure": {"cell": {"a": 3.782, "c": 12.036}, "sites": [["La", "2a", 0, 0, 0], ["La", "2c", "1/3", "2/3", 0.25]], "relaxed_in": "r²SCAN", "starting_structure": "a measured one from the Crystallography Open Database", "slab": {"atoms": 20, "thickness_A": 14.4, "surface_cell": {"a": 3.78, "b": 13.7, "gamma": 90.0}}}, "values": {"surface_energy_J_per_m2": 0.76, "work_function_eV": 2.89, "tensile_surface_stress_averaged_over_directions_N_per_m": 0.5, "outer_atoms_move_out_from_slab_middle_A": {"La": -0.08}}, "measured": ["The measured work function is 3.5 ± 0.2 eV, at room temperature, by photoelectric yield, on a polycrystalline film (Eastman, Physical Review B, 1970).", "A measured value depends on the face, and on how clean and flat the surface was.", "Measured on La (α, hexagonal, P63/mmc): work function 3.5 eV.", "Measured on La (P63/mmc): work function 3.4 eV.", "Measured on La (A3 (hexagonal), P63/mmc): work function 3.3 eV (thermionic emission)."], "ground_state": {"method": "r²SCAN", "program": "dft", "energy_above_hull_meV_per_atom": 0, "magnetic_order": "none"}, "run_times": {"this_property": ["The learned potential PET-OMat, first guess at the structure, which DFT may not use (4 atoms): 13 s on 4 vCPUs (AMD EPYC).", "The learned potential PET-OMat, screening and relaxations of candidate slabs, 3 runs (at most 112 atoms): from 12 s (1 face) to 1.8 min (14 faces) on 16 vCPUs, summing to 2.5 min.", "r²SCAN relaxation in a fixed cell, 3 runs (20 atoms, 30 k-points, cell with vacuum): from 41 s to 96 s (both of those: 5 steps) on 16 vCPUs (AMD EPYC), summing to 3.1 min.", "r²SCAN relaxation in a fixed cell (4 atoms, 100 k-points, cell with vacuum, 4 steps): 15 s on 4 vCPUs (AMD EPYC).", "r²SCAN single point, 3 runs (20 atoms, cell with vacuum): from 47 s to 1.8 min (both of those: 75 k-points) on 16 vCPUs (AMD EPYC), summing to 3.5 min.", "r²SCAN single point, 4 runs (4 atoms): from 15 s (1,350 k-points) to 76 s (1,380 k-points) on 4 vCPUs, summing to 2.5 min.", "Together these used 2.6 vCPU-hours.", "These runs were for 4 cuts of its faces together."]}}